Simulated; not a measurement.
{"formula": "KFeVS3", "space_group": "P2_1/m", "property": "magnetic ground state among collinear orders", "method": {"name": "r²SCAN", "program": "dft", "known_error": "On insulators without a U in our tests, it told rightly whether a magnet has a net moment or is an antiferromagnet in 124 of 135, missed measured ordered moments by 0.4 μB on average, and gave an order to 9 of 22 that really have none. Its competing phases and elements may have used any of our builds. Put on one zero, their energies agreed within 0.13 meV per atom in nine of ten, but about one magnetic run in fifty ended in another state."}, "notes": ["The moments are spins alone, and a site's is that within a sphere whose radius is about 0.4 of its atom's shortest bond.", "A label such as S1 counts that element's sites, in the structure's order.", "r²SCAN's large moments can open a gap in a chalcogenide or pnictide of Fe, Co or Ni that is really a metal, as FeSe is, though a real gap may also be over twice as wide."], "caution": "Some of these results are doubtful; see the notes after them.", "structure": {"cell": {"a": 8.118, "b": 3.656, "c": 9.425, "beta": 116.68}, "sites": [["K", "2e", 0.0034, 0.25, 0.2437], ["Fe", "2e", 0.531, 0.25, 0.6247], ["V", "2e", 0.4656, 0.25, 0.1547], ["S", "2e", 0.3414, 0.25, 0.864], ["S", "2e", 0.6678, 0.25, 0.453], ["S", "2e", 0.7499, 0.25, 0.8694]], "relaxed_in": "r²SCAN", "starting_structure": "a calculated one from the Open Quantum Materials Database"}, "values": {"magnetic_order": "antiferromagnetic", "kind_of_order_is_decided_in_this_method": true, "net_moment_μB_per_formula_unit": 0.0, "site_moments_μB": {"Fe": [3.06, -3.06], "V": [1.76, -1.76], "S1": [0.06, -0.06], "S2": [0.05, -0.05], "S3": [0.11, -0.11]}, "list_of_orders": [{"order": "the ground state's order (spins opposed in all of the Fe–V pairs at 2.76 Å, all of the Fe–Fe pairs at 2.85 Å, none of the V–V pairs at 3.66 Å and all of the Fe–V pairs at 6.97 Å)", "energy_meV_per_magnetic_atom": -329}, {"order": "spins opposed in all of the Fe–V pairs at 2.76 Å, all of the Fe–Fe pairs at 2.85 Å, half of the V–V pairs at 3.66 Å and none of the Fe–V pairs at 6.97 Å", "energy_meV_per_magnetic_atom": -328}, {"order": "spins opposed in all of the Fe–V pairs at 2.76 Å, all of the Fe–Fe pairs at 2.85 Å, half of the V–V pairs at 3.66 Å and all of the Fe–V pairs at 6.97 Å", "energy_meV_per_magnetic_atom": -328}, {"order": "Fe opposed to V (spins opposed in all of the Fe–V pairs at 2.76 Å, none of the Fe–Fe pairs at 2.85 Å, none of the V–V pairs at 3.66 Å and all of the Fe–V pairs at 6.97 Å)", "energy_meV_per_magnetic_atom": -261}, {"order": "parallel spins (0.4 μB on V)", "energy_meV_per_magnetic_atom": 0}]}, "ground_state": {"method": "r²SCAN", "program": "dft", "energy_above_hull_meV_per_atom": 18}, "notes_on_the_results": {"notes": ["By their coarse meshes of k-points, the list's energies can be several meV off.", "Spins are opposed in all of the Fe–V pairs at 2.76 Å and in all of the Fe–Fe pairs at 2.84 Å.", "This is the lowest state found from 35 collinear starts. The list's distances and energies, per Fe or V atom, are from rougher runs with fewer k-points, on one structure close to the final one. With the two compared states relaxed and with the full k-points, this state lies 12.4 meV per Fe or V atom below the state that parallel spins led to. Some spins of a parallel start turned over by themselves, so there is no relaxed parallel state to compare with. The list leaves out further states, from −173 up. In the list, the states at −261 and 0 are metals."]}}